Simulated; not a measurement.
{"formula": "Sr8Au2N", "space_group": "C2/m", "property": "relaxed structure and formation energy", "method": {"name": "r²SCAN+rVV10", "program": "dft", "known_error": "On crystals of molecules or chains in our tests, it missed measured formation enthalpies by 0.07 eV per atom and volumes by 3% on average. Its competing phases and elements may have used any of our builds. Put on one zero, their energies agreed within 0.13 meV per atom in nine of ten, but about one magnetic run in fifty ended in another state."}, "notes": ["A learned potential took the relaxation's first steps, and DFT finished it. No distortion of lower symmetry was looked for, except any that an order of spins or orbitals brings, so the crystal may be unstable against one.", "The values with spin–orbit coupling rest on a further run, with no atom moved and the spins started along c. All the others leave it out.", "The hull is built from a list of measured and predicted phases of these elements, in the same method. Most of those were relaxed by a learned potential and then loosely by DFT, which in a few left the potential's cell as it was.", "In our tests the cohesive energies of 22 transition metals missed by 0.4 eV per atom on average, and a compound carries its elements' errors in proportion.", "The states at the Fermi level are averaged over about 0.1 eV.", "A label such as Sr1 counts that element's sites, in the structure's order.", "The formation energy is relative to fcc Sr (ferromagnetic in r²SCAN+rVV10, unlike the real metal; the moments lower that metal by about 8 meV per Sr atom), fcc Au and N₂ molecules.", "Our list of phases has no other structure of this formula, so none was compared."], "caution": "Some of these results are doubtful; see the notes after them.", "structure": {"cell": {"a": 14.392, "b": 7.476, "c": 7.945, "beta": 90.05}, "sites": [["Sr", "4i", 0.1843, 0, 0.096], ["Sr", "4i", 0.3028, 0, 0.5925], ["Sr", "8j", 0.034, 0.2343, 0.7732], ["Au", "4i", 0.1029, 0, 0.4612], ["N", "2a", 0, 0, 0]], "relaxed_in": "r²SCAN+rVV10", "before_relaxation": {"source": "a calculated one from the Alexandria database", "space_group": "C2/m", "cell": {"a": 14.503, "b": 7.506, "c": 8.064, "beta": 90}, "sites": [["Sr", "4i", 0.1861, 0, 0.0969], ["Sr", "4i", 0.3033, 0, 0.5987], ["Sr", "8j", 0.0352, 0.233, 0.7749], ["Au", "4i", 0.105, 0, 0.4599], ["N", "2a", 0, 0, 0]]}}, "values": {"formation_energy_eV_per_atom": -0.434, "energy_above_hull_meV_per_atom": 71, "cohesive_energy_eV_per_atom": 2.98, "band_gap_eV": 0.0, "states_at_fermi_level_per_eV_per_atom": 0.55, "unenhanced_sommerfeld_coefficient_mJ_per_K2_per_mol_of_atoms": 1.3, "density_g_per_cm3": 4.31, "volume_Å3_per_atom": 38.86, "magnetic_order": "ferromagnetic", "kind_of_order_is_decided_in_this_method": false, "net_moment_μB_per_formula_unit": 0.84, "formation_energy_with_spin_orbit_eV_per_atom": -0.436, "band_gap_with_spin_orbit_eV": 0.0, "states_at_fermi_level_with_spin_orbit_per_eV_per_atom": 0.63, "dimensions_of_bonding": 1, "is_polar": false, "nearest_neighbours_Å": {"Sr–N": 2.56, "Au–Au": 3.03, "Sr–Au": 3.06}, "neighbours": {"Sr1": "1 N at 2.76 Å and 1 Au at 3.13 Å (N–Sr–Au 84°)", "Sr2": "1 Au at 3.06 Å", "Sr3": "1 N at 2.56 Å and 2 Au at 3.19 and 3.23 Å", "Au": "1 Au at 3.03 Å and 6 Sr at 3.06 to 3.23 Å", "N": "6 Sr (4 at 2.56 and 2 at 2.76 Å) [NSr₆ octahedron, angles 86 to 94°]"}, "shortest_distances_of_other_pairs_Å": {"Sr–Sr": 3.5}, "lowest_mixture_of_other_formulas": [{"formula": "Sr5Au2", "space_group": "C2/c", "share_of_atoms": 0.636, "formation_energy_eV_per_atom": -0.485, "structure_is_by_analogy": true}, {"formula": "Sr2N", "space_group": "R-3m", "share_of_atoms": 0.273, "formation_energy_eV_per_atom": -0.724, "structure_is_from": "the Materials Project"}, {"formula": "Sr", "share_of_atoms": 0.091}], "energy_above_that_mixture_meV_per_atom": 71}, "notes_on_the_results": {"notes": ["The strongest bonds, judged by their lengths, form chains, and the shortest contact between those is Sr–Sr at 3.97 Å.", "The magnetic order is undecided, since no order with opposed spins was tried. DFT often gives a metal weak moments that the real one lacks, so this one's may not be real.", "The Sr–Sr contact of 3.97 Å isn't counted as a bond, but is at most 5% longer than the bonds in Sr metal, so the crystal's bonding may well be three-dimensional after all."]}, "run_times": {"relaxation_and_ground_state": ["The learned potential PET-MAD, first guess at the structure, which DFT may not use (11 atoms): 8 s on 4 vCPUs (AMD EPYC).", "r²SCAN+rVV10 single point (11 atoms, 3×3×3 k-mesh, spin-polarised): 74 s on 4 vCPUs (Intel Xeon).", "r²SCAN+rVV10 single point, 3 runs (11 atoms, 90 k-points, light settings): from 12 s to 34 s (spin-polarised) on 16 vCPUs (Intel Xeon), summing to 80 s.", "r²SCAN+rVV10 relaxation, 4 runs (11 atoms): from 19 s (90 k-points, 5 steps) to 66 s (240 k-points, spin-polarised, 2 steps) on 16 vCPUs (Intel Xeon), summing to 3.0 min.", "r²SCAN+rVV10 single point with band energies (11 atoms, 240 k-points, bands at 189 k-points, spin-polarised): 2.0 min on 16 vCPUs (Intel Xeon).", "r²SCAN+rVV10 single point with density of states (11 atoms, 48 k-points, 384-point k-mesh for the density of states, spin-polarised): 41 s on 16 vCPUs (Intel Xeon).", "r²SCAN+rVV10+SOC single point with density of states (11 atoms, 48 k-points, 384-point k-mesh for the density of states): 4.2 min on 16 vCPUs (Intel Xeon).", "Together these used 3.1 vCPU-hours."]}}